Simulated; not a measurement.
{"material": "Fe(110) on SrF₂(111) (fluorite structure)", "family": "metal films on oxides and halides", "design": {"metal": "Fe(110)", "substrate": "SrF2(111)"}, "interface": "Fe(110) on SrF₂(111) (fluorite structure)", "metal_structure": "bcc", "model": "A clean film on a clean face, at 0 K. It is strained to a common cell with at least six of its atoms to a layer, and never to a smaller one or a multiple of that, even where the two lattices match, so it usually meets the face at many different sites. The work of adhesion is the work to part them, or twice the metal's surface energy if that is less. The contact angle follows from it by the Young–Dupré equation.", "method": "r²SCAN+rVV10 with PAW at 450 eV, in the DFT code. The learned potential PET-MAD searched for the face's reconstruction and the film's placing, and DFT relaxed the lowest that it found, with the ceramic's lower half held and the film's outer layers rigid. There is no dipole correction. Each material's crystal and surface energy, and an insulator's band edges, were calculated once beforehand, and aren't among this design's timed runs.", "check_against_measurements": {"summary": "The work of adhesion was compared with published wetting, mostly read at second hand (Harding 1970, Ogino 1973, Li 1992, Gladkikh 2015, and others). Nearly all is of liquid drops, whose works were divided by 0.78, the median ratio of the liquids' measured tensions to the calculated surface energies. On 46 pairs, changes were 0.73 J/m² off, against 0.84 for predicting none, but changes of substrate alone were no better than predicting none, and Fe, Co and Ni on silica came out about 1 J/m² too low. So the least change is supported only for a change of metal. A single contact angle, fitted to all pairs, does better, at 0.60. Pairs that reacted in the laboratory were left out, though some are allowed here, such as Ti on MgO. The angle was not scored, and the height and the barrier are unchecked. Three pairs that were found later, on Y₂O₃ and BaTiO₃, were missed by 0.4 to 0.6 J/m², and leave those figures nearly as they are. Only 16 of the listed crystals were compared, so the rest are unchecked, as are films of Sb, Bi and compounds.", "properties": {"work of adhesion": {"bar": "missed, with an error in a change of 0.73 J/m² where at most 0.45 was allowed, and 73% of signs right where 80% were needed", "least_change_taken_as_resolved": "0.8 J/m²"}}, "failed": {"a work of adhesion's change between two substrates": "an error in a change of 0.68 J/m², against a bar of 0.45 and 0.60 for predicting no change"}}, "warnings": ["PET-MAD has no spin and distorts iron films, so this placing is little better than random. A defect left in the film can lower the work by about 0.25 J/m².", "The pair was screened for reactions by a potential with no spin, which can miss this metal's."], "work_of_adhesion_J_per_m2": 0.58, "work_to_part_J_per_m2": 0.58, "work_to_part_before_sides_relax_J_per_m2": 0.72, "work_to_part_by_PET_MAD_J_per_m2": 0.78, "given_back_as_sides_relax_J_per_m2": {"film": 0.11, "ceramic": 0.02}, "contact_angle_degrees": 143, "metal_surface_energy_J_per_m2": 2.84, "ceramic_surface_energy_mean_of_both_faces_J_per_m2": 0.53, "first_layer_above_highest_ceramic_atom_angstrom": 2.33, "first_layer_to_nearest_ceramic_atom": {"Fe–F": {"least_angstrom": 2.1, "mean_angstrom": 2.8, "film_atoms": 15, "film_atoms_near_the_least": 4, "near_means_within_angstrom": 0.35}, "Fe–Sr": {"least_angstrom": 3.35, "mean_angstrom": 3.54, "film_atoms": 15, "film_atoms_near_the_least": 11, "near_means_within_angstrom": 0.35}}, "in_the_top_angstrom_of_a_cell_of_the_bare_face": "1 F and 1 Sr", "area_angstrom2": 86.3, "film_principal_strains": [0.0095, -0.0109], "angle_as_laid_between_film_shortest_in_plane_bond_and_face_shortest_repeat_degrees": 0.0, "k_mesh": [4, 2, 1], "electron_barrier_with_HSE06_edges_eV": 3.12, "ceramic_HSE06_gap_on_its_mesh_eV": 9.11, "barrier_range_over_the_middle_atoms_eV": 0.28, "barrier_definition": "The bulk's HSE06 conduction edge, lined up on the electrostatic potential at the slab's middle atoms, less the slab's r²SCAN+rVV10 Fermi level. The range is the span of those atoms' line-ups. That span is between single sites of a thin, relaxed slab, and isn't the mean's error. In 173 test designs the innermost atoms alone moved the mean by at most about 0.25 eV.", "bulk_HSE06_and_r2SCAN_edges_seconds_on_16_CPUs": 8, "structure_relaxed_by_PET_MAD": {"cell_angstrom": [[6.113, 3.529, 0.0], [-6.113, 10.588, 0.0], [0.0, 0.0, 27.194]], "elements": ["F", "F", "F", "F", "F", "F", "Sr", "Sr", "Sr", "Sr", "Sr", "Sr", "F", "F", "F", "F", "F", "F", "F", "F", "F", "F", "F", "F", "Sr", "Sr", "Sr", "Sr", "Sr", "Sr", "F", "F", "F", "F", "F", "F", "F", "F", "F", "F", "F", "F", "Sr", "Sr", "Sr", "Sr", "Sr", "Sr", "F", "F", "F", "F", "F", "F", "Fe", "Fe", "Fe", "Fe", "Fe", "Fe", "Fe", "Fe", "Fe", "Fe", "Fe", "Fe", "Fe", "Fe", "Fe", "Fe", "Fe", "Fe", "Fe", "Fe", "Fe", "Fe", "Fe", "Fe", "Fe", "Fe", "Fe", "Fe", "Fe", "Fe", "Fe", "Fe", "Fe", "Fe", "Fe", "Fe", "Fe", "Fe", "Fe", "Fe", "Fe", "Fe", "Fe", "Fe", "Fe", "Fe", "Fe", "Fe", "Fe", "Fe", "Fe", "Fe", "Fe", "Fe", "Fe", "Fe", "Fe", "Fe", "Fe", "Fe"], "positions_angstrom": [[0.007, 9.411, 5.5], [-4.069, 9.411, 5.5], [2.044, 5.882, 5.5], [-2.031, 5.882, 5.5], [-2.031, 12.94, 5.5], [0.007, 2.352, 5.5], [-2.033, 8.235, 6.324], [0.004, 11.764, 6.324], [0.004, 4.706, 6.324], [2.042, 8.235, 6.324], [-4.071, 11.764, 6.324], [4.08, 4.706, 6.324], [-4.07, 7.059, 7.172], [-2.032, 10.589, 7.172], [-2.032, 3.53, 7.172], [0.005, 7.059, 7.172], [-6.108, 10.589, 7.172], [2.043, 3.53, 7.172], [-2.036, 8.234, 8.812], [0.002, 11.764, 8.812], [0.002, 4.705, 8.812], [2.039, 8.234, 8.812], [-4.074, 11.764, 8.812], [4.077, 4.705, 8.812], [-4.075, 7.059, 9.662], [-2.038, 10.588, 9.662], [-2.038, 3.529, 9.662], [-0.0, 7.059, 9.662], [0.0, 0.0, 9.662], [2.038, 3.529, 9.662], [0.013, 9.432, 10.539], [-4.084, 9.402, 10.575], [2.06, 5.886, 10.537], [-2.06, 5.872, 10.572], [-2.036, 12.943, 10.507], [-0.012, 2.352, 10.577], [2.035, 10.618, 12.284], [-2.062, 10.549, 12.19], [4.104, 7.048, 12.28], [0.004, 7.067, 12.158], [0.028, 14.14, 12.23], [1.986, 3.541, 12.193], [-0.009, 9.426, 13.002], [-4.086, 9.42, 13.085], [2.045, 5.881, 13.0], [-2.042, 5.886, 13.062], [-2.063, 12.93, 12.931], [0.004, 2.345, 13.096], [-1.888, 8.182, 13.926], [-0.148, 11.844, 13.903], [0.022, 4.902, 13.948], [1.961, 8.2, 13.866], [-3.988, 11.827, 13.876], [4.065, 4.546, 13.902], [3.579, 9.31, 16.304], [1.663, 8.025, 15.859], [6.2, 9.234, 15.918], [2.289, 11.388, 16.299], [0.172, 9.973, 16.162], [4.854, 11.466, 15.927], [1.132, 13.564, 16.297], [-0.802, 12.058, 15.892], [3.795, 13.577, 16.043], [-0.066, 15.669, 16.32], [-2.203, 14.501, 15.872], [2.561, 15.699, 15.887], [4.722, 7.142, 16.298], [-3.528, 16.377, 16.152], [1.349, 17.812, 16.08], [5.032, 8.828, 17.873], [2.935, 7.363, 17.777], [1.385, 5.21, 17.854], [3.776, 10.938, 17.894], [1.751, 9.44, 17.761], [0.263, 7.33, 17.708], [2.559, 13.061, 17.894], [0.514, 11.612, 17.79], [-1.048, 9.397, 17.852], [1.407, 15.211, 17.881], [-0.794, 13.668, 17.657], [-2.172, 11.585, 17.754], [0.085, 17.296, 17.913], [-1.906, 15.802, 17.774], [-3.332, 13.684, 17.765], [3.438, 9.693, 19.676], [1.808, 7.811, 19.676], [6.29, 9.458, 19.676], [2.215, 11.811, 19.676], [0.585, 9.929, 19.676], [5.068, 11.576, 19.676], [0.993, 13.928, 19.676], [-0.638, 12.046, 19.676], [3.845, 13.693, 19.676], [-0.23, 16.046, 19.676], [-1.86, 14.164, 19.676], [2.623, 15.811, 19.676], [4.66, 7.576, 19.676], [-3.083, 16.281, 19.676], [1.4, 17.928, 19.676], [4.864, 9.576, 21.694], [3.234, 7.693, 21.694], [1.604, 5.811, 21.694], [3.642, 11.693, 21.694], [2.011, 9.811, 21.694], [0.381, 7.929, 21.694], [2.419, 13.811, 21.694], [0.789, 11.928, 21.694], [-0.841, 10.046, 21.694], [1.196, 15.928, 21.694], [-0.434, 14.046, 21.694], [-2.064, 12.164, 21.694], [-0.026, 18.046, 21.694], [-1.656, 16.164, 21.694], [-3.286, 14.281, 21.694]]}, "structure_relaxed_by_DFT": {"cell_angstrom": [[6.113, 3.529, 0.0], [-6.113, 10.588, 0.0], [0.0, 0.0, 27.194]], "elements": ["F", "F", "F", "F", "F", "F", "Sr", "Sr", "Sr", "Sr", "Sr", "Sr", "F", "F", "F", "F", "F", "F", "F", "F", "F", "F", "F", "F", "Sr", "Sr", "Sr", "Sr", "Sr", "Sr", "F", "F", "F", "F", "F", "F", "F", "F", "F", "F", "F", "F", "Sr", "Sr", "Sr", "Sr", "Sr", "Sr", "F", "F", "F", "F", "F", "F", "Fe", "Fe", "Fe", "Fe", "Fe", "Fe", "Fe", "Fe", "Fe", "Fe", "Fe", "Fe", "Fe", "Fe", "Fe", "Fe", "Fe", "Fe", "Fe", "Fe", "Fe", "Fe", "Fe", "Fe", "Fe", "Fe", "Fe", "Fe", "Fe", "Fe", "Fe", "Fe", "Fe", "Fe", "Fe", "Fe", "Fe", "Fe", "Fe", "Fe", "Fe", "Fe", "Fe", "Fe", "Fe", "Fe", "Fe", "Fe", "Fe", "Fe", "Fe", "Fe", "Fe", "Fe", "Fe", "Fe", "Fe", "Fe", "Fe", "Fe"], "positions_angstrom": [[0.007, 9.411, 5.5], [-4.069, 9.411, 5.5], [2.044, 5.882, 5.5], [-2.031, 5.882, 5.5], [-2.031, 12.94, 5.5], [0.007, 2.352, 5.5], [-2.033, 8.235, 6.324], [0.004, 11.764, 6.324], [0.004, 4.706, 6.324], [2.042, 8.235, 6.324], [-4.071, 11.764, 6.324], [4.08, 4.706, 6.324], [-4.07, 7.059, 7.172], [-2.032, 10.589, 7.172], [-2.032, 3.53, 7.172], [0.005, 7.059, 7.172], [-6.108, 10.589, 7.172], [2.043, 3.53, 7.172], [-2.036, 8.234, 8.812], [0.002, 11.764, 8.812], [0.002, 4.705, 8.812], [2.039, 8.234, 8.812], [-4.074, 11.764, 8.812], [4.077, 4.705, 8.812], [-4.075, 7.059, 9.662], [-2.038, 10.588, 9.662], [-2.038, 3.529, 9.662], [0.0, 7.059, 9.662], [0.0, 0.0, 9.662], [2.038, 3.529, 9.662], [0.006, 9.424, 10.515], [-4.071, 9.405, 10.535], [2.04, 5.876, 10.491], [-2.047, 5.884, 10.523], [-2.027, 12.946, 10.48], [-0.011, 2.347, 10.525], [2.04, 10.608, 12.205], [-2.044, 10.589, 12.16], [4.063, 7.055, 12.158], [-0.001, 7.067, 12.135], [0.048, 14.126, 12.173], [2.014, 3.504, 12.127], [0.006, 9.423, 12.988], [-4.051, 9.424, 13.038], [2.03, 5.835, 12.951], [-2.024, 5.873, 13.007], [-2.037, 12.981, 12.918], [-0.026, 2.361, 13.03], [-1.948, 8.228, 13.828], [-0.099, 11.799, 13.846], [0.008, 4.733, 13.765], [1.995, 8.152, 13.805], [-4.005, 11.844, 13.845], [4.044, 4.669, 13.794], [3.375, 9.654, 16.328], [1.806, 7.801, 15.865], [6.243, 9.458, 16.174], [2.145, 11.766, 16.313], [0.53, 9.835, 16.359], [4.945, 11.546, 16.023], [0.91, 13.867, 16.285], [-0.629, 11.976, 15.92], [3.77, 13.68, 16.289], [-0.306, 16.002, 16.334], [-1.925, 14.081, 16.18], [2.492, 15.752, 15.942], [4.622, 7.551, 16.231], [-3.087, 16.253, 16.235], [1.32, 17.886, 16.222], [4.826, 9.543, 18.217], [3.162, 7.65, 18.182], [1.545, 5.779, 18.184], [3.598, 11.655, 18.206], [1.96, 9.764, 18.254], [0.331, 7.886, 18.13], [2.349, 13.773, 18.231], [0.698, 11.88, 18.208], [-0.916, 10.002, 18.229], [1.161, 15.888, 18.201], [-0.513, 13.992, 18.212], [-2.128, 12.121, 18.117], [-0.085, 18.01, 18.213], [-1.726, 16.12, 18.234], [-3.344, 14.23, 18.188], [3.376, 9.654, 20.227], [1.746, 7.772, 20.227], [6.228, 9.419, 20.227], [2.153, 11.772, 20.227], [0.523, 9.89, 20.227], [5.006, 11.536, 20.227], [0.931, 13.889, 20.227], [-0.7, 12.007, 20.227], [3.783, 13.654, 20.227], [-0.292, 16.007, 20.227], [-1.922, 14.125, 20.227], [2.561, 15.772, 20.227], [4.598, 7.537, 20.227], [-3.145, 16.242, 20.227], [1.338, 17.889, 20.227], [4.802, 9.536, 22.245], [3.172, 7.654, 22.245], [1.542, 5.772, 22.245], [3.58, 11.654, 22.245], [1.95, 9.772, 22.245], [0.319, 7.89, 22.245], [2.357, 13.772, 22.245], [0.727, 11.889, 22.245], [-0.903, 10.007, 22.245], [1.134, 15.889, 22.245], [-0.496, 14.007, 22.245], [-2.126, 12.125, 22.245], [-0.088, 18.007, 22.245], [-1.718, 16.125, 22.245], [-3.348, 14.242, 22.245]]}, "run_times": ["search of a film's placings with PET-MAD (114 atoms): 87 s on 16 vCPUs (Intel Xeon).", "r²SCAN+rVV10 relaxation of a slab (114 atoms): 1,083 s on 60 vCPUs (AMD EPYC).", "r²SCAN+rVV10 relaxation of a slab, 5 runs (54 to 60 atoms): 36 to 512 s each on 16 vCPUs (AMD EPYC, Intel Xeon).", "r²SCAN+rVV10 levels of a slab (114 atoms): 77 s on 60 vCPUs (Intel Xeon)."]}